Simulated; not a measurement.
{"formula": "Rh3Te2", "space_group": "Cmcm", "property": "orbital make-up of the electronic states", "method": {"name": "r²SCAN, with Löwdin's projections of the states", "program": "our DFT code", "known_error": "In our tests on 61 crystals, our DFT code and VASP agreed within 0.05 eV on a centre and 1 point on a share nine times in ten, but another choice of orbitals often changes a share by 10 to 60% of itself, and typically moves a centre by 0.1 eV, or by 0.3 for an early metal's d and 0.7 for a metal's p."}, "notes": ["Our DFT code projects the states on free atoms' orbitals, made orthogonal by Löwdin's method, and our own script averages over energy, so counts and shares are approximate.", "A shell's centre is the mean energy of the middle 80% of its filled states, over all its element's atoms, and its marks are the means around their 10% and 90% points. Its count includes its share of the bonds, so a formally empty shell has one too.", "Energies are from the Fermi level, and states are counted down to −12 eV, or −17 for Te 5s and Te 5p. A shell may have gaps between its marks, so its centre is a mean and needn't be a level. Weight in a distant band can pull a mark far out, and the centre too.", "Densities of states are of both spins, and are converged to about 5%, except beside narrow peaks and in dips. Those at the Fermi level are averaged over about 0.1 eV, so beside a steep edge they take in its tail.", "The rest of the states lies in shells that aren't named, such as most elements' outer s, or in no orbital, as between the atoms. Most metals' empty p shells aren't projected on, so their neighbours' counts and shares take in part of that weight.", "These states are calculated without spin–orbit coupling, which would split Te 5p.", "The remaining notes are on the crystal's structure and ground state.", "A real form can lie above another if it is made at high pressure or temperature. DFT can also misrank two forms, as r²SCAN puts rutile above anatase, and hcp Co above bcc."], "values": {"filled_shells": {"Rh 4d": {"electrons_per_atom": 8.4, "centre_eV": -2.61, "lower_mark_eV": -5.3, "upper_mark_eV": -0.9}, "Te 5s": {"electrons_per_atom": 1.7, "centre_eV": -13.03, "lower_mark_eV": -13.7, "upper_mark_eV": -8.2}, "Te 5p": {"electrons_per_atom": 3.9, "centre_eV": -5.24, "lower_mark_eV": -6.9, "upper_mark_eV": -1.9}}, "states_at_the_fermi_level_per_eV_per_atom": 0.63, "mean_states_per_eV_per_atom_in_ranges_from_the_fermi_level": {"−1.5 to 0 eV": 0.92, "−0.3 to 0 eV": 0.73, "0 to 0.3 eV": 0.54, "0 to 1.5 eV": 0.55}, "shares_at_the_fermi_level_percent": {"Rh 4d": 75, "Te 5p": 18, "Te 5s": 3, "the rest": 4}, "states_at_the_fermi_level_per_eV_per_atom_of_its_element": {"Rh 4d": 0.79, "Te 5s": 0.052, "Te 5p": 0.28}}, "structure": {"cell": {"a": 3.712, "b": 12.534, "c": 7.754}, "sites": [["Rh", "4c", 0, 0.4637, 0.25], ["Rh", "8f", 0, 0.3391, 0.5602], ["Te", "4a", 0, 0, 0], ["Te", "4c", 0, 0.2534, 0.25]], "relaxed_in": "r²SCAN", "starting_structure": "a measured one from the Crystallography Open Database"}, "ground_state": {"method": "r²SCAN", "program": "our DFT code", "energy_above_hull_meV_per_atom": 36, "magnetic_order": "none"}, "notes_on_the_results": {"notes": ["Within 1.5 eV of the Fermi level the density of states, per eV and atom and averaged over about 0.1 eV, is highest (1.78) at −1.35 eV. Within 1.5 eV of the Fermi level it is lowest (0.35) at the upper end of that range.", "The remaining notes are on the crystal's structure and ground state.", "Another structure of this formula, one from Alexandria in space group P2_1/m, lies 26 meV per atom below the crystal."]}, "run_times": {"this_property": ["Our DFT code, r²SCAN single point with density of states (10 atoms, 500 k-points, 2,916-point k-mesh for the density of states): 41 s on 16 vCPUs (AMD EPYC)."]}}